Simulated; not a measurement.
{"formula": "K3Na4Si3(BF4)F18", "space_group": "Imm2", "property": "electronic permittivity and Born charges", "method": {"name": "HSE06 perturbation theory, with the ions held, on the structure from r²SCAN", "program": "dft", "known_error": "In our tests of HSE06 on 19 crystals without moments, the electronic permittivity was typically 2% from the measured one, and at worst 35% too low."}, "notes": ["The indices and the reflectance, at normal incidence, hold well below the gap and above the vibrations, and the polarisability is by Clausius and Mossotti's relation. A single permittivity is a mean over directions, and the single index and the reflectance follow from the mean electronic permittivity. The principal indices are listed lowest first, and the birefringence is their spread.", "Tensors have x along a and y in the plane of a and b, and a Born tensor is that of the atom at its site's listed position, with a row for each direction of the field. An element's sites are numbered in the structure's order.", "The structure's stability wasn't tested in HSE06.", "The remaining notes are on the crystal's structure and ground state.", "The gap of a halide in r²SCAN is typically 25 to 35% too narrow, by our tests."], "structure": {"cell": {"a": 5.515, "b": 17.056, "c": 9.086}, "sites": [["K", "2a", 0, 0, 0], ["K", "4d", 0, 0.3739, 0.161], ["Na", "4d", 0, 0.1423, 0.3403], ["Na", "4d", 0, 0.33, 0.5934], ["Si", "2b", 0, 0.5, 0.7377], ["Si", "4d", 0, 0.2133, 0.9262], ["B", "2a", 0, 0, 0.6304], ["F", "2b", 0, 0.5, 0.5505], ["F", "2b", 0, 0.5, 0.9209], ["F", "4c", 0.2077, 0, 0.7201], ["F", "4d", 0, 0.0678, 0.5442], ["F", "4d", 0, 0.2026, 0.1137], ["F", "4d", 0, 0.2252, 0.743], ["F", "8e", 0.2164, 0.4289, 0.7318], ["F", "8e", 0.2181, 0.2827, 0.9456], ["F", "8e", 0.2181, 0.1436, 0.9137]], "relaxed_in": "r²SCAN", "starting_structure": "a measured one from the Crystallography Open Database"}, "values": {"electronic_permittivity": 1.79, "refractive_index": 1.34, "principal_refractive_indices": [1.337, 1.339, 1.34], "birefringence": 0.003, "reflectance_below_the_gap": 0.021, "electronic_polarisability_Å3_per_formula_unit": 21.3, "electronic_permittivity_tensor": [[1.79, 0, 0], [0, 1.79, 0], [0, 0, 1.79]], "born_charges_e": [{"site": "K1", "mean": 1.17, "tensor": [[1.17, 0, 0], [0, 1.18, 0], [0, 0, 1.16]]}, {"site": "K2", "mean": 1.18, "tensor": [[1.18, 0, 0], [0, 1.19, 0.02], [0, 0.01, 1.17]]}, {"site": "Na1", "mean": 1.1, "tensor": [[1.11, 0, 0], [0, 1.1, 0.03], [0, 0, 1.1]]}, {"site": "Na2", "mean": 1.08, "tensor": [[1.12, 0, 0], [0, 1.09, 0.04], [0, 0, 1.05]]}, {"site": "Si1", "mean": 3.33, "tensor": [[3.36, 0, 0], [0, 3.32, 0], [0, 0, 3.29]]}, {"site": "Si2", "mean": 3.32, "tensor": [[3.28, 0, 0], [0, 3.37, -0.02], [0, 0.03, 3.33]]}, {"site": "B", "mean": 2.25, "tensor": [[2.24, 0, 0], [0, 2.27, 0], [0, 0, 2.24]]}, {"site": "F1", "mean": -0.92, "tensor": [[-0.85, 0, 0], [0, -0.75, 0], [0, 0, -1.15]]}, {"site": "F2", "mean": -0.91, "tensor": [[-0.7, 0, 0], [0, -0.72, 0], [0, 0, -1.31]]}, {"site": "F3", "mean": -0.86, "tensor": [[-1.07, 0, -0.26], [0, -0.66, 0], [-0.26, 0, -0.85]]}, {"site": "F4", "mean": -0.85, "tensor": [[-0.63, 0, 0], [0, -1.07, 0.35], [0, 0.35, -0.85]]}, {"site": "F5", "mean": -0.94, "tensor": [[-0.76, 0, 0], [0, -0.78, 0.08], [0, 0.07, -1.29]]}, {"site": "F6", "mean": -0.91, "tensor": [[-0.72, 0, 0], [0, -0.76, 0.11], [0, 0.12, -1.26]]}, {"site": "F7", "mean": -0.93, "tensor": [[-1.03, 0.29, 0.01], [0.28, -1.03, 0], [0.02, -0.01, -0.74]]}, {"site": "F8", "mean": -0.93, "tensor": [[-1.01, -0.26, 0], [-0.27, -1.03, -0.03], [-0.01, -0.04, -0.76]]}, {"site": "F9", "mean": -0.93, "tensor": [[-1.02, 0.24, 0.04], [0.25, -1.0, -0.01], [0.04, -0.03, -0.77]]}]}, "ground_state": {"method": "r²SCAN", "program": "dft", "energy_above_hull_meV_per_atom": 0, "magnetic_order": "none"}, "run_times": {"this_property": ["HSE06 single point (33 atoms, 9 k-points): 28 s on 16 vCPUs (Intel Xeon).", "HSE06 DFPT permittivity and Born charges with their ground state (33 atoms, 9 k-points, further k-points of its own for the field's response): 2.6 min on 16 vCPUs (Intel Xeon).", "Together these used 49 vCPU-minutes."]}}